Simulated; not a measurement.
{"material": "amorphous Ti₃₉Al₃₂Zr₂₉ oxide", "family": "amorphous high-κ oxides", "design": {"base": "Ti", "second": "Zr", "second_percent": 29, "third": "Al", "third_percent": 32, "fourth": null, "fourth_percent": 0, "nitrogen": 0}, "nominal_atomic_percent": {"Al": 11.27, "O": 64.79, "Ti": 13.73, "Zr": 10.21}, "method": "One cell of this glass, which learned potentials quenched from the melt and DFT then relaxed. One cell's values scatter about the glass's. Springs kept the hot anions from pairing. So fast a quench leaves more disorder than a real glass has, and the composition may really crystallise or unmix. VASP then calculated the cells in r²SCAN+rVV10 at one k-point, without spin. A cell counts as relaxed if no force is over 0.15 eV/Å. A learned potential proposes how the ions follow a strain or a field, and directions in which it slides are pinned. That can leave one cell's modulus a fifth too high. The moduli are Voigt's averages, an upper bound. Neighbours are counted within 1.32 times the cation's usual distance to its three nearest anions, and their means are over the cations. The mean bond length averages each kind of bond's median. The formation energy is from the elements' crystals and molecules, whose runs had their own cutoff and k-meshes, with no correction. The electrons' responses are plain r²SCAN's. The spectrum is of independent electrons on a finer mesh, with the empty bands raised by HSE06's shift. Tauc's line is fitted where α is 30,000 to 200,000 per cm, and no gap is given where it ends well below the cells' lowest transitions. The index is at 633 nm, from ε∞ in a finite field, with that spectrum's dispersion.", "check_against_measurements": {"summary": "Against measurements on dense films and bulk glasses of oxides and oxynitrides, this method's mean error, and its root-mean-square error in a change, were: density 1% low and 5% (45 cases); Young's modulus 18% low and 21% (29 cases); index 1% high and 3% (34 cases); dielectric constant κ 3% low and 37% (76 cases); Tauc gap 13% low and 23% (31 cases, and 1 with no value). Over amorphous materials of all sorts, they were 1% high and 2% for 50 bond lengths, and 1% high and 13% for 53 coordination numbers. No formation energy or thermal conductivity was compared.", "properties": {"density": {"bar": "met", "least_change_taken_as_resolved": "12%"}, "Young's modulus": {"bar": "missed, with an error in a change of 21% (23% among films), against a bar of 11% and 64% for predicting no change", "least_change_taken_as_resolved": "26%"}, "refractive index": {"bar": "missed, with an error in a change of 4.1% among films, against a bar of 3.5% and 19% for predicting no change", "least_change_taken_as_resolved": "7%"}, "dielectric constant κ": {"bar": "missed, with an error in a change of 37% (45% among films), against a bar of 15% and 90% for predicting no change", "least_change_taken_as_resolved": "57%"}, "Tauc gap": {"bar": "missed, with an error in a change of 23%, against a bar of 9% and 39% for predicting no change", "least_change_taken_as_resolved": "26%"}, "mean bond length": {"bar": "missed, with an error in a change of 2.7% among films, against a bar of 2% and 22% for predicting no change", "least_change_taken_as_resolved": "4%"}, "mean coordination number": {"bar": "missed, with an error in a change of 13% (15% among films), against a bar of 10% and 69% for predicting no change", "least_change_taken_as_resolved": "17%"}}}, "atoms_in_the_cell": {"Al": 12, "O": 64, "Ti": 13, "Zr": 10}, "density_g_per_cm3": 4.234, "youngs_modulus_gpa": 110.272, "mean_coordination": 5.457, "mean_bond_length_angstrom": 1.962, "formation_energy_ev_per_atom": -3.369, "bulk_modulus_gpa": 106.993, "shear_modulus_gpa": 41.511, "failures": [], "structure_from_the_learned_potential": {"cubic_cell_side_angstrom": 10.44, "positions_angstrom": {"Al": [[2.58, 5.327, 9.808], [0.294, 3.435, 0.357], [2.358, 2.077, 9.385], [2.213, 7.697, 1.691], [7.872, 2.522, 5.195], [8.123, 2.73, 1.839], [1.465, 0.434, 4.01], [4.174, 7.561, 4.364], [5.019, 0.426, 9.575], [8.699, 8.074, 5.823], [0.033, 3.231, 4.397], [1.233, 0.404, 1.323]], "O": [[8.891, 6.53, 0.185], [5.723, 5.602, 6.422], [9.297, 3.296, 5.919], [1.376, 3.418, 3.0], [2.571, 7.992, 7.601], [10.234, 5.049, 4.02], [8.513, 9.001, 9.235], [8.248, 2.117, 0.004], [6.411, 5.191, 10.187], [3.975, 2.881, 1.831], [1.271, 1.946, 0.397], [1.325, 4.854, 0.686], [5.102, 1.385, 3.996], [8.951, 2.452, 3.553], [3.168, 3.569, 9.707], [3.273, 0.602, 9.492], [0.364, 7.638, 1.614], [8.422, 9.08, 1.511], [1.032, 1.79, 5.003], [4.367, 8.997, 5.418], [0.172, 0.227, 2.794], [8.905, 1.092, 7.935], [4.562, 8.852, 9.446], [3.242, 6.399, 5.365], [3.996, 5.325, 0.888], [6.447, 3.361, 1.891], [5.423, 10.282, 7.638], [5.757, 6.824, 4.015], [10.139, 10.365, 0.086], [5.526, 2.245, 9.302], [3.424, 0.909, 6.132], [7.679, 0.95, 1.956], [7.847, 0.715, 5.054], [1.696, 10.158, 7.975], [2.791, 7.191, 10.439], [2.137, 9.394, 0.785], [6.721, 3.765, 4.481], [9.416, 3.903, 1.419], [8.125, 6.105, 2.83], [6.607, 7.218, 8.723], [7.269, 8.978, 6.544], [5.852, 7.851, 1.26], [2.601, 0.592, 2.705], [9.948, 8.674, 6.908], [3.52, 8.263, 2.85], [8.178, 6.402, 5.683], [4.052, 5.763, 8.663], [3.776, 3.659, 6.627], [7.921, 4.241, 8.18], [9.463, 6.228, 8.064], [1.49, 5.548, 8.259], [6.81, 0.126, 9.516], [6.27, 9.539, 3.622], [1.661, 9.493, 5.072], [0.607, 8.233, 9.318], [8.755, 8.586, 4.146], [10.212, 3.532, 9.176], [6.618, 2.082, 6.532], [3.929, 4.342, 3.774], [1.915, 6.142, 2.888], [1.571, 2.346, 7.817], [5.074, 0.362, 0.939], [0.62, 6.773, 5.859], [1.324, 4.151, 5.776]], "Ti": [[5.192, 3.108, 3.337], [1.486, 5.712, 4.768], [2.651, 9.079, 9.406], [2.802, 9.596, 6.39], [6.81, 5.596, 4.965], [0.83, 7.197, 7.691], [2.404, 2.478, 6.275], [4.026, 5.398, 6.868], [6.745, 9.034, 8.288], [9.669, 8.199, 0.246], [8.225, 0.273, 0.268], [2.723, 4.294, 2.289], [7.871, 5.868, 9.121]], "Zr": [[9.996, 5.722, 2.179], [8.681, 0.023, 3.402], [10.146, 10.092, 8.289], [7.378, 2.304, 8.391], [5.087, 3.654, 0.253], [7.14, 7.825, 2.72], [4.987, 6.899, 10.22], [5.898, 0.175, 5.674], [10.167, 4.355, 7.489], [4.498, 10.224, 2.597]]}}, "structure_relaxed_by_dft": {"cubic_cell_side_angstrom": 10.417, "positions_angstrom": {"Al": [[2.581, 5.296, 9.77], [0.259, 3.432, 0.292], [2.362, 2.06, 9.343], [2.206, 7.678, 1.702], [7.859, 2.523, 5.161], [8.085, 2.751, 1.839], [1.447, 0.428, 3.994], [4.182, 7.56, 4.372], [5.019, 0.368, 9.565], [8.699, 8.051, 5.786], [0.034, 3.213, 4.392], [1.227, 0.416, 1.312]], "O": [[8.827, 6.53, 0.269], [5.717, 5.622, 6.346], [9.288, 3.244, 5.932], [1.364, 3.421, 3.006], [2.574, 7.975, 7.576], [10.197, 5.025, 4.02], [8.567, 8.882, 9.151], [8.112, 2.197, 10.4], [6.409, 5.119, 10.123], [3.949, 2.877, 1.858], [1.254, 1.954, 0.363], [1.32, 4.819, 0.649], [5.095, 1.389, 4.011], [8.919, 2.465, 3.548], [3.198, 3.539, 9.665], [3.27, 0.59, 9.445], [0.361, 7.607, 1.614], [8.413, 9.068, 1.477], [1.029, 1.775, 5.0], [4.395, 8.996, 5.42], [0.159, 0.227, 2.775], [8.656, 0.931, 8.138], [4.477, 8.818, 9.432], [3.226, 6.411, 5.344], [4.002, 5.277, 0.861], [6.415, 3.372, 1.929], [5.545, 10.308, 7.704], [5.774, 6.859, 4.014], [10.134, 10.351, 0.074], [5.569, 2.176, 9.276], [3.439, 0.9, 6.152], [7.704, 0.972, 1.911], [7.86, 0.71, 5.061], [1.692, 10.162, 7.923], [2.769, 7.148, 0.014], [2.133, 9.374, 0.809], [6.711, 3.776, 4.479], [9.397, 3.89, 1.406], [8.062, 6.053, 2.916], [6.57, 7.207, 8.71], [7.267, 8.937, 6.486], [5.806, 7.818, 1.245], [2.585, 0.622, 2.7], [9.963, 8.671, 6.848], [3.503, 8.25, 2.869], [8.224, 6.356, 5.72], [4.043, 5.749, 8.614], [3.794, 3.644, 6.592], [7.91, 4.354, 8.029], [9.47, 6.281, 8.13], [1.487, 5.529, 8.254], [6.717, 10.227, 9.781], [6.312, 9.549, 3.561], [1.678, 9.456, 5.038], [0.633, 8.267, 9.293], [8.762, 8.543, 4.104], [10.102, 3.522, 9.097], [6.608, 2.112, 6.493], [3.902, 4.368, 3.772], [1.896, 6.127, 2.865], [1.562, 2.347, 7.791], [4.965, 0.476, 0.964], [0.596, 6.671, 5.892], [1.327, 4.13, 5.751]], "Ti": [[5.167, 3.122, 3.374], [1.482, 5.68, 4.737], [2.628, 9.067, 9.396], [2.801, 9.569, 6.376], [6.867, 5.611, 4.899], [0.844, 7.188, 7.687], [2.419, 2.471, 6.262], [4.041, 5.399, 6.818], [6.842, 9.001, 8.278], [9.638, 8.197, 0.26], [8.224, 0.345, 0.207], [2.711, 4.275, 2.269], [7.848, 5.878, 9.114]], "Zr": [[9.946, 5.711, 2.177], [8.639, 0.018, 3.382], [10.137, 10.059, 8.259], [7.349, 2.438, 8.334], [5.089, 3.586, 0.274], [7.124, 7.815, 2.675], [4.955, 6.872, 10.174], [5.92, 0.177, 5.698], [10.131, 4.425, 7.425], [4.477, 10.22, 2.607]]}}, "run_times": ["melt and quench on the learned potential PET-MAD-S 1.6 (with VASP's single points, to correct its pressure), 6 runs (97 to 102 atoms): 5,537 to 5,859 s each on 4 vCPUs (Intel Xeon).", "r²SCAN+rVV10 relaxation in VASP, 6 runs (97 to 102 atoms): 265 to 3,418 s each on 16 vCPUs (AMD EPYC, Intel Xeon).", "r²SCAN response to a field in VASP, 4 runs (97 to 102 atoms): 903 to 1,820 s each on 16 vCPUs (AMD EPYC).", "r²SCAN+rVV10 force constants in VASP, 4 runs (97 to 102 atoms): 483 to 745 s each on 16 vCPUs (AMD EPYC).", "r²SCAN+rVV10 elastic constants in VASP, 6 runs (97 to 102 atoms): 744 to 1,177 s each on 16 vCPUs (AMD EPYC, Intel Xeon).", "HSE06 levels in VASP, 4 runs (97 to 102 atoms): 93 to 261 s each on 16 vCPUs (AMD EPYC).", "r²SCAN optical spectrum in VASP, 4 runs (97 to 102 atoms): 427 to 773 s each on 16 vCPUs (AMD EPYC, Intel Xeon)."]}